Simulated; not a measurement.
{"formula": "NiSnO3", "space_group": "R3c", "property": "Mössbauer parameters", "of": {"nucleus": "119Sn"}, "method": {"name": "r²SCAN", "program": "dft", "known_error": "In our tests its isomer shifts missed 27 measured ones by 0.12 mm/s on average, and its splittings were typically a quarter off, and too large for tin(II)."}, "notes": ["Those differ slightly, which adds to the error of any difference between the runs, and can by itself fail a check.", "The parameters are for atoms at rest. Velocities are for the γ ray of 23.87 keV. They are calculated without the U, on the structure and in the magnetic order that r²SCAN+U gave. The splitting has the sign of eQVzz, for the excited level's tabulated quadrupole moment Q of −132 mb (Stone, IAEA, INDC(NDS)-0833, 2021).", "The hyperfine field rests on the calculated magnetic order, leaves out its orbital and dipolar parts, and isn't given as a value. At Sb in Pd₂MnSb it was 15% too large (Phys. Rev. C 13, OSTI 7362589).", "The isomer shift is against CaSnO₃ or SnO₂, from the density at the nucleus by a straight line that is fitted to the measured shifts of 27 sites. How well it ranks similar crystals hasn't been tested.", "Spin–orbit coupling is left out, which can move the gradients at and beside Sn. In our tests it moved some heavy elements' by next to nothing, and Bi's in Bi₂Se₃ by over half.", "The gradients are those of the magnetic state, whose order, uneven filling of the orbitals or slight distortion can give a site a gradient or an asymmetry that the structure's symmetry forbids.", "The remaining notes are on the crystal's structure and ground state.", "In our tests on oxides of divalent Mn or Ni, the gap in r²SCAN with a U was mostly too narrow, by up to 1.8 eV.", "r²SCAN+U can choose the wrong magnetic order, or give one to a crystal that really has none."], "caution": "The crystal's structure or ground state is in some doubt; see the notes after the results.", "structure": {"cell": {"a": 5.221, "c": 14.012}, "sites": [["Ni", "6a", 0, 0, 0], ["Sn", "6a", 0, 0, 0.2048], ["O", "18b", 0.0332, 0.3647, 0.2691]], "relaxed_in": "r²SCAN+U (U = 2.4 eV on Ni)", "starting_structure": "a calculated one from the Alexandria database"}, "values": {"sites": {"Sn": {"isomer_shift_mm_per_s": 0.23, "quadrupole_splitting_mm_per_s": -0.25, "Vzz_1e21_V_per_m2": 2.96, "asymmetry": 0, "Vzz_axis": "along c", "contact_hyperfine_field_T": null}}}, "ground_state": {"method": "r²SCAN+U", "program": "dft", "energy_above_hull_meV_per_atom": 22, "magnetic_order": "antiferromagnetic"}, "notes_on_the_results": {"notes": ["At Sn the calculation gives a contact hyperfine field of size 3.4 T.", "By Löwdin's projections, Sn's valence shell holds 0.85 s and 1.49 p electrons, of which the p orbital along the axis of Vzz holds 0.49 electrons, and the two across it 0.50 each on average. These counts move charge from anions to cations, so they compare only between sites with like neighbours, and to about 0.03 electron. In our tests an imbalance of under 0.2 electron followed the gradient poorly. In a few test crystals an s electron was worth about +3.6 mm/s of shift, and a p electron −0.4.", "The remaining notes are on the crystal's structure and ground state.", "Learned potentials relaxed some other structures of this formula and put them higher, and DFT didn't calculate them, so one may still be lower."]}, "run_times": {"this_property": ["r²SCAN single point, 2 runs (10 atoms, spin-polarised): 13 s (108 k-points) and 32 s (7×7×7 k-mesh) on 4 vCPUs (AMD EPYC).", "r²SCAN single point with electric field gradients (10 atoms, 7×7×7 k-mesh, spin-polarised): 58 s on 4 vCPUs (AMD EPYC).", "r²SCAN single point (10 atoms, 7×7×7 k-mesh, spin-polarised): 73 s on 4 vCPUs (AMD EPYC).", "Together these used 12 vCPU-minutes."]}}